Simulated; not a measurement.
{"formula": "Tl2MnGeTe4", "space_group": "I-42m", "property": "magnetocrystalline anisotropy and orbital moments", "method": {"name": "r²SCAN with spin–orbit coupling, in the projected form, by second variation", "program": "dft", "known_error": "On insulators with first-row d³ or high-spin d⁵ ions in our tests, it missed the measured anisotropy by up to 0.35 meV per magnetic atom. On eight of those in the DFT code, second variation missed by up to 0.13 meV, which was half of that crystal's measured value, and gave the wrong sign for one with a tiny anisotropy. r²SCAN has no unique form for spins that can tilt. On 60 random magnets with small cells, in the DFT code but with older PAW data and coarser k-meshes, the spin–orbit part in its multicollinear form, which we trust less, differed from the projected form's by a median of 21%, and had the other sign for 6. In the projected form, second variation came within 10% of self-consistent runs for 56 of the 58 of those that had both."}, "notes": ["These values belong to the calculated collinear order, which may well not be the real one, and another order would have others.", "In the calculated order, spins are opposed in half of the Mn–Mn pairs at 6.91 Å and in all at 6.93 Å. The real crystal's pattern can be another.", "With so heavy an element, second variation can be a third off a self-consistent result.", "The anisotropy is for 0 K, and includes the dipolar energy. We haven't tested the orbital moments against measurements.", "The remaining notes are on the crystal's structure and ground state.", "The ground state's two gaps alone don't show whether spin–orbit coupling has inverted the bands.", "Without a U, the gap in r²SCAN+rVV10 of a compound with moments on an open d shell can be several times too narrow.", "With spin–orbit coupling a gap in r²SCAN+rVV10 is usually too narrow, unless the bands are inverted, so it needn't be nearer the real one than the gap without.", "r²SCAN+rVV10 can choose the wrong magnetic order, or give one to a crystal that really has none."], "caution": "The crystal's structure or ground state is in some doubt; see the notes after the results.", "values": {"anisotropy_constant_MJ_per_m3": 0.052, "anisotropy_energy_meV_per_magnetic_atom": 0.081, "easy_axis": "a", "hard_axis": "[0 −0.05 1]", "direction_is_clear_of_the_known_error": false, "orbital_moments_μB": {"spins along a": {"Mn": 0.03}, "spins along [0 1 0.07]": {"Mn": 0.03}}}, "structure": {"cell": {"a": 8.46, "c": 6.931}, "sites": [["Tl", "4c", 0, 0.5, 0], ["Mn", "2a", 0, 0, 0], ["Ge", "2b", 0, 0, 0.5], ["Te", "8i", 0.1711, 0.1711, 0.265]], "relaxed_in": "r²SCAN+rVV10", "starting_structure": "a measured one from the Crystallography Open Database"}, "ground_state": {"method": "r²SCAN+rVV10", "program": "dft", "energy_above_hull_meV_per_atom": 0, "magnetic_order": "antiferromagnetic"}, "notes_on_the_results": {"notes": ["Spin–orbit coupling is added to the collinear state by second variation. In r²SCAN the spin moments within atomic spheres are Mn ±4.37 μB. Without spin–orbit coupling, and on a rough k-mesh, the gap is about 0.8 eV.", "The easiest direction comes out as a. Spins along [0 1 0.07] cost 0.081 meV per magnetic atom more, and along [0 −0.05 1], the hardest, 0.230. The barrier between the first two is K = 0.052 MJ/m³, to within about 0.011 from the k-points and their smearing. In our tests on insulators semilocal functionals have missed by as much as this K, so which direction is easiest is in some doubt. The order has less symmetry than the crystal, and this is for the domain whose spins are reversed by the shortest step along [111] and kept by that along [1 1 −1].", "In meV per magnetic atom, the energy along [0 1 0.07] less that along a is made of +0.074 from spin–orbit coupling in second variation and +0.007 from the dipolar fields between the atoms (without a sample's shape). Half the change in each element's spin–orbit energy is Tl +0.047, Mn +0.001, Ge −0.001, Te +0.038. That splits what two elements cause together equally between them, and would add up to the first part if second order were exact.", "Orbital moments are means over a site's atoms, projected on orthogonalised (Löwdin) atomic orbitals, in second variation, and positive where parallel to the atom's spin.", "The dipolar part is summed over the spin density of the run without spin–orbit coupling. It leaves out each atom's field on itself, taking an atom to be all the points that lie nearest to it.", "In its projected form, r²SCAN sees the spin density only along the direction that is being tested, so a tilt of the spins away from that direction has no exchange field.", "The finest k-mesh has 240 points, with a smearing of 0.05 eV. The directions are compared by their free energies at that smearing. The PAW data and the cutoff, of 528 eV, are the defaults of the DFT code.", "The remaining notes are on the crystal's structure and ground state.", "A non-collinear magnetic order, of which none was calculated, is likely to be lower.", "In its magnetic order, a distortion shifts atoms by up to 0.02 Å, which is averaged out in the structure that is given."]}, "run_times": {"this_property": ["r²SCAN single point (16 atoms, 30 k-points, spin-polarised): 16 s on 8 vCPUs (Intel Xeon).", "NumPy and SciPy, dipolar sum over the spin density: 7 s on 8 vCPUs (Intel Xeon).", "r²SCAN single point with force-theorem magnetic anisotropy, continued from the converged state, 2 runs (16 atoms, 30 k-points, spin-polarised): 51 s and 3.0 min (240-point k-mesh for the non-self-consistent bands) on 8 vCPUs (Intel Xeon).", "Together these used 34 vCPU-minutes."]}}